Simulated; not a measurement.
{"formula": "Mg2CdZnS4", "space_group": "I-42m", "property": "point defect", "of": {"defect": "Mg vacancy"}, "method": {"name": "HSE06 supercell at one k-point, with the atoms held where r²SCAN left them after a search in PBEsol, and corrected for its size", "program": "VASP 6.6.1, with our DFT code for the band gap and the permittivities, and pydefect 0.10.1 for the correction", "known_error": "This sort of defect wasn't checked systematically, but donors' levels deeper than 0.1 eV were 0.3 eV from measured ones on average, and anion vacancies' 0.5 eV; it binds localised holes less deeply than our study in r²SCAN, by up to 2 eV in the widest gaps."}, "notes": ["Charges from +4 to −2 were calculated, in a supercell of 48 atoms whose images lie 10.6 Å apart. There, at one mean-value k-point, away from Γ, VASP relaxed 43 defect structures with PBEsol, and then, with r²SCAN, the best at each charge that the defect held. A relaxation stops, often at its first step in the second functional, once it is predicted to gain under 4 meV more in the first or 8 meV in the second, and that gain is counted. One that runs out of steps may have up to 50 meV left. The size correction (after Kumagai and Oba) uses a static permittivity of 7.4 to 7.5 by axis.", "Only the nearest neighbours are listed, so longer bonds may be left out.", "The remaining notes are on the crystal's structure and ground state.", "The gap in r²SCAN is typically 20 to 30% too narrow, by our tests."], "caution": "Some of these results are doubtful; see the notes after them.", "values": {"host_band_gap_eV": 3.46, "stable_charges": [4, 2, 0, -2], "transition_levels": [{"charges": "+4/+2", "above_valence_band_eV": 0.13, "below_conduction_band_eV": 3.33}, {"charges": "+2/0", "above_valence_band_eV": 1.03, "below_conduction_band_eV": 2.43}, {"charges": "0/-2", "above_valence_band_eV": 1.58, "below_conduction_band_eV": 1.88}]}, "structure": {"cell": {"a": 5.669, "c": 11.184}, "sites": [["Mg", "4d", 0, 0.5, 0.25], ["Cd", "2a", 0, 0, 0], ["Zn", "2b", 0, 0, 0.5], ["S", "8i", 0.2348, 0.2348, 0.3748]], "relaxed_in": "r²SCAN", "starting_structure": "a calculated one from the Alexandria database"}, "ground_state": {"method": "r²SCAN", "program": "our DFT code", "energy_above_hull_meV_per_atom": 22, "magnetic_order": "none"}, "notes_on_the_results": {"notes": ["VASP then ran HSE06 on eight of the defect's structures and on the perfect cell, with the atoms held. Those are the states that were stable in r²SCAN or might become so, and the hybrid hasn't tested any other charge. The valence-band top is the perfect cell's highest level, moved by r²SCAN's step from its k-point to the true top, and the gap of 3.5 eV is HSE06's by our DFT code.", "As the Fermi level rises through the gap, the defect's charge goes from +4 to +2, then 0, then −2. (+4/+2) lies 0.13 eV above the valence-band top and 3.33 eV below the conduction-band bottom. It takes more than one electron at once (negative U), and there the charge +3 lies 0.13 eV higher. (+2/0) lies 1.03 eV above the valence-band top and 2.43 eV below the conduction-band bottom. It takes more than one electron at once (negative U), and there the charge +1 lies 0.36 eV higher. (0/−2) lies 1.58 eV above the valence-band top and 1.88 eV below the conduction-band bottom. It takes more than one electron at once (negative U), and there the charge −1 lies 0.16 eV higher.", "Counting from the valence-band top, the study from r²SCAN's energies, in the same gap, has (+4/+3) at 0.01 eV; (+3/+2) at 0.07 eV; (+2/0) at 0.95 eV; (0/−1) unsettled at 1.07 eV; (−1/−2) at 1.92 eV. That study's energy at a charge of −1 isn't plain r²SCAN's, whose self-interaction tends to spread a carrier. The trapped hole's energy is taken from its orbital, as calculated in the same structure without that carrier.", "At a charge of −2, its 4 nearest S (at first 2.45 Å away) move about 0.05 Å inwards. At a charge of 0, one S atom nearby moves 1.4 Å towards the site, and then has 1 S at 2.12 Å and 1 Mg at 2.58 Å. At a charge of +2, one S atom nearby moves 2.3 Å, into the empty site, and then has 2 S at 2.10 Å. At a charge of +4, one S atom nearby moves 2.2 Å, into the empty site, and then has 2 S at 2.00 to 2.10 Å, while one other S atom moves 2.0 Å towards the site, and 4 atoms have between them formed 3 S–S bonds of 2.00 to 2.11 Å.", "With self-interaction taken out, the study in r²SCAN traps a hole 1.92 eV from the valence-band top, at a charge of −1. Methods can differ by half an eV or more on such a carrier, even on one structure.", "At a charge of 0 or above, the vacancy's holes can bond the anions around it in many ways. So further starting structures brought those anions together, or moved one towards the empty site. The most promising new structures, if any, were also relaxed in r²SCAN, and count where it finds them clearly lower. A still lower one isn't ruled out. That near the valence-band top, and at so high a charge, (+4/+2) may not lie in the gap at all, given the error of the correction for the cell's size.", "HSE06 often makes so wide a gap too narrow, by a few tenths of an eV or, in the widest, by over 2 eV, so levels may lie further from one edge or both than is given, and one just inside the true gap may be missed."]}, "run_times": {"this_property": ["Our DFT code, r²SCAN single point (8 atoms, 75 k-points): 8 s on 4 vCPUs (AMD EPYC).", "Our DFT code, HSE06 single point (8 atoms, 75 k-points): 28 s on 16 vCPUs (AMD EPYC).", "Our DFT code, r²SCAN single point with band energies (8 atoms, 5×5×5 k-mesh, bands at 4 k-points): 10 s on 4 vCPUs (AMD EPYC).", "Our DFT code, r²SCAN DFPT Γ-point phonons, permittivity and Born charges with their ground state (8 atoms, 75 k-points, further k-points of its own for the field's response): 15 s on 16 vCPUs (AMD EPYC).", "pydefect, finite-size charge corrections, 52 runs: 2 to 7 s each on 4 vCPUs, summing to 2.1 min.", "Its runs, timed or not, include those on the perfect crystal, and the semilocal search for the defect's structures."]}}